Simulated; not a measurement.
{"formula": "HfCoCu", "space_group": "Cmcm", "property": "Bader charges", "method": {"name": "r²SCAN, with Bader's analysis of the density", "program": "our DFT code", "known_error": "In our tests on over 100 crystals, our DFT code's and VASP's mean charges of an element differed by 0.01 e in the median, and by about 0.3 e at most, in perchlorates, where our DFT code's match a calculation with all the electrons."}, "notes": ["A Bader charge is not an oxidation state: in a salt it's usually smaller, and in an alloy it also counts how the atoms share the space.", "Our own script averages the atoms' charges, and gives any maximum of the density on a bond between two like atoms of a non-metal or metalloid to those atoms.", "Electrons between the atoms, as in an electride, count as an atom's unless the density has a maximum there.", "The values leave out spin–orbit coupling.", "The remaining notes are on the crystal's structure and ground state.", "r²SCAN puts the magnetic metals Cr, Fe and Co too low in energy beside many of their compounds, so one that has been made can seem unstable, most of all where that element is among its competing phases."], "structure": {"cell": {"a": 3.932, "b": 8.767, "c": 4.923}, "sites": [["Hf", "4c", 0, 0.2944, 0.25], ["Co", "4c", 0, 0.5968, 0.25], ["Cu", "4a", 0, 0, 0]], "relaxed_in": "r²SCAN", "starting_structure": "a calculated one from the Alexandria database"}, "values": {"mean_charges_e": {"Hf": 1.5, "Co": -1.07, "Cu": -0.42}, "mean_basin_volumes_Å3": {"Hf": 13.8, "Co": 15.3, "Cu": 13.3}}, "ground_state": {"method": "r²SCAN", "program": "our DFT code", "energy_above_hull_meV_per_atom": 105, "magnetic_order": "none"}, "run_times": {"this_property": ["Our DFT code, r²SCAN single point with Bader charges (6 atoms, 1,120 k-points): 38 s on 4 vCPUs (AMD EPYC)."]}}